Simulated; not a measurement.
{"formula": "ZnAl2O4", "space_group": "Fd-3m", "property": "the elastic constants, and the bulk, shear and Young's moduli", "method": {"name": "small strains, starting from the crystal as relaxed in BEEF-vdW", "program": "VASP 6.6.1", "run_in": "BEEF-vdW", "as_run": ["VASP strained the relaxed crystal, in BEEF-vdW."], "in_general": "The cell is strained slightly along each independent direction, its atoms are relaxed, and the elastic constants are read from the stresses, in the ground state's own method and magnetic order. The moduli are Hill's means for a dense polycrystal at 0 K. They say how a perfect crystal gives at first, and nothing of when it yields or breaks. Our DFT code, VASP or ABINIT gives the forces and stresses, and our own scripts fit the constants to them. Outside our DFT code they also relax the atoms, and they correct VASP's stress for its cutoff."}, "notes": ["VASP strained the relaxed crystal, in BEEF-vdW."], "values": {"bulk_modulus_in_GPa": 187, "shear_modulus_in_GPa": 102, "Young's_modulus_in_GPa": 259}, "structure": {"origin_choice": 2, "cell": {"a": 8.187}, "sites": [["Zn", "8a", 0.125, 0.125, 0.125], ["Al", "16d", 0.5, 0.5, 0.5], ["O", "32e", 0.2646, 0.2646, 0.2646]], "relaxed_in": "BEEF-vdW", "starting_structure": "a measured one from the Crystallography Open Database"}, "notes_on_the_results": {"notes": ["Elastic constants in GPa (atoms relaxed under strains of about 1%): C₁₁ = 273, C₁₂ = 144, C₄₄ = 139.", "A polycrystal, by Hill's mean: bulk modulus 187 GPa, shear modulus 102 GPa, Young's modulus 259 GPa, Poisson's ratio 0.27."]}, "run_times": {"this_calculation": ["The learned potential PET-OMat, finite-difference Hessian to precondition DFT's relaxation, 3 runs (14 atoms): 8 to 12 s each on 4 vCPUs (Intel Xeon), summing to 30 s.", "VASP, BEEF-vdW relaxation in a fixed cell for the elastic constants, 3 runs (14 atoms, 5×5×5 k-mesh): from 38 s (2 steps) to 2.3 min (3 steps) on 16 vCPUs, summing to 5.3 min.", "Together these used 87 vCPU-minutes."]}}